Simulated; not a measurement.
{"formula": "Ba2(BO3)Br", "space_group": "P-3m1", "property": "point defect", "of": {"defect": "Be on B's site"}, "method": {"name": "r²SCAN supercell at one k-point, searched from several starting structures in PBEsol, relaxed in VASP, given its energies by single points in our DFT code, corrected for its size, and set against HSE06's band edges", "program": "VASP 6.6.1 for the supercells' structures, with our DFT code for their energies, our DFT code for the band edges and the permittivity, and pydefect 0.10.1 for the correction", "known_error": "Twenty-four acceptors' levels were 0.26 eV from measured ones on average, and mostly too deep, and localised holes were up to 0.8 eV too deep; formation energies were 0.5 eV off for Schottky and Frenkel pairs, nearly all in halides, and a like calculation of neutral oxygen vacancies was 0.8 eV off. All those tests but the oxygen vacancies' had VASP's energies for the supercells, and not our DFT code's. The cells weren't relaxed again in our DFT code, which would usually change the energies only slightly. A capture's relaxation and emission peak are more sensitive to that."}, "notes": ["Charges from +1 to −1 were calculated, in a supercell of 56 atoms whose images lie 11.1 Å apart. There, at one mean-value k-point, away from Γ, VASP relaxed eight defect structures with PBEsol, and then, with r²SCAN, the best at each charge that the defect held. A relaxation stops, often at its first step in the second functional, once it is predicted to gain under 4 meV more in the first or 8 meV in the second, and that gain is counted. One that runs out of steps may have up to 50 meV left. The size correction (after Kumagai and Oba) uses a static permittivity of 7.5 to 9.5 by axis.", "The remaining notes are on the crystal's structure and ground state.", "The gap in r²SCAN is typically 20 to 30% too narrow, by our tests."], "caution": "Some of these results are doubtful; see the notes after them.", "structure": {"cell": {"a": 5.527, "c": 11.089}, "sites": [["Ba", "2d", "1/3", "2/3", 0.0733], ["Ba", "2d", "1/3", "2/3", 0.7019], ["B", "2c", 0, 0, 0.1322], ["O", "6i", 0.1449, 0.8551, 0.8681], ["Br", "2d", "1/3", "2/3", 0.3874]], "relaxed_in": "r²SCAN", "starting_structure": "a calculated one from the Open Quantum Materials Database"}, "values": {"host_band_gap_eV": 4.89, "stable_charges": [0, -1], "further_charges_may_be_stable": true, "transition_levels": [{"charges": "0/-1", "above_valence_band_eV": 1.3, "below_conduction_band_eV": 3.59, "kind": "hole localised at the defect"}], "formation_energy_with_fermi_level_at_valence_band_top_eV": {"+1": null, "0": 1.03, "-1": 2.33}, "formation_energy_with_fermi_level_in_mid_gap_eV": -0.12, "growth_for_these_energies": {"favours_the_defect": "most", "chemical_potentials_from_elements_at_0_K_eV": {"Be": -4.98, "B": -6.69}, "in_equilibrium_with": ["O₂ gas at 1000 K and 1 bar", "solid BaBeO₂ from our own calculations", "solid Ba₂OBr₂ from the Materials Project"]}, "unpaired_electrons": {"0": 1, "-1": 0}, "capture_of_a_carrier": {"charge_before": 0, "captures": "electron", "zero_phonon_line_eV": 3.59, "relaxation_energy_eV": 1.2, "mean_phonon_energy_meV": 63, "huang_rhys_factor": 19.1, "classical_barrier_to_nonradiative_capture_eV": 1.2, "emission_peak_if_radiative_eV": 2.39, "emission_width_at_300_K_eV": 0.7}}, "ground_state": {"method": "r²SCAN", "program": "our DFT code", "energy_above_hull_meV_per_atom": 0, "magnetic_order": "none"}, "notes_on_the_results": {"notes": ["Aligned by the mean electrostatic potential, HSE06's valence-band top lies 0.78 eV below r²SCAN's, and its conduction-band bottom 0.21 eV above r²SCAN's, whose gap is 3.89 eV with the supercell's settings. Unless it is said below, a deep level stays put while those edges move, so its depth changes by that edge's shift.", "The formation energies and levels are from single points in our DFT code with r²SCAN, at the same k-point, on the structures that VASP relaxed: the perfect cell's and the defect's at charges of +1, 0 and −1, and also as the trapped hole distorts it. The elements' energies are our DFT code's too, as the chemical potentials are. The structures, the spins, the orbitals that decide which states count and the relaxation that follows a capture are VASP's. So are r²SCAN's own gap and band edges above, and the energy by which the perfect crystal traps a carrier, which therefore compares only roughly with the energies here.", "At the level (0/−1) the hole is localised on a pair of O that were 2.67 Å apart. Its energy is taken from the orbital that it empties, in the distorted cell with that orbital filled, since r²SCAN would spread it out, and moves with the valence-band top from r²SCAN to HSE06. It isn't known whether the defect can turn positive, since no starting structure put a second hole into the first one's distortion.", "At a charge of −1, it has 3 O at 1.54 Å, where B had 3 O at 1.39 Å. At a charge of 0 the defect has the localised hole. It is shared by two O, which close from 2.67 to 2.38 Å and hold 43% of its orbital each.", "At a charge of +1 it or the atoms near it can rearrange, but the best such structure that was found didn't come out stable: it has 3 O at 1.41 to 1.54 Å, where B had 3 O at 1.39 Å, and lies 0.3 Å off the site, and two O have formed a bond of 1.55 Å.", "At a charge of 0 the defect can capture an electron from the conduction-band bottom, which frees 3.59 eV. The atoms then move, by 3.0 amu^½ Å in mass-weighted distance, and give 1.20 eV to phonons, so the emission peaks at 2.39 eV. Of that relaxation, 0.38 eV is the correction for the cell's size, mostly for the ions' polarisation beyond it. The motion and its forces are only those within the cell. By the forces that set off that motion, the phonons' mean energy is 63 meV, and so the Huang–Rhys factor is 19. That makes the band 0.64 eV wide at half its height in the cold, and 0.70 eV at 300 K. The two states' parabolas cross 1.2 eV up, which is the classical barrier to capture without light. Any error in HSE06's gap passes into these energies. Stiff modes rule the phonons' mean energy, so the Huang–Rhys factor is a lower bound. In our tests in GaN, this method's emission peaks were 0.15 to 0.9 eV too low.", "By this method a hole also traps itself in the perfect crystal, by 0.50 eV, so no more than the rest of its depth binds it to the defect.", "Br₂ and O₂ are taken as no richer than at 1000 K and 1 bar, and all else is at 0 K. With the Fermi level less than 2.56 eV below the conduction-band bottom its energy is below zero, so it would form until it had pushed the Fermi level back.", "Only the nearest neighbours are listed, so longer bonds may be left out. HSE06 often makes so wide a gap too narrow, by a few tenths of an eV or, in the widest, by over 2 eV, so levels may lie further from one edge or both than is given, and one just inside the true gap may be missed. The edges' error also passes into the formation energies of charged states, and of those with a shallow or localised carrier.", "With two or more holes, this defect may have a lower structure than the search found, since two O atoms can then bond, and not every pair was tried. So the values that this is likeliest to change aren't given, and the others are for the structures that were found."]}, "run_times": {"this_property": ["Our DFT code, r²SCAN single point (14 atoms, 36 k-points): 6 s on 4 vCPUs (Intel Xeon).", "Our DFT code, HSE06 single point with band energies (14 atoms, 36 k-points, bands at 1 k-point): 27 s on 16 vCPUs (Intel Xeon).", "Our DFT code, r²SCAN single point with band energies (14 atoms, 81 k-points, bands at 4 k-points): 6 s on 4 vCPUs (Intel Xeon).", "Our DFT code, r²SCAN DFPT Γ-point phonons, permittivity and Born charges with their ground state (14 atoms, 36 k-points, further k-points of its own for the field's response): 22 s on 16 vCPUs (AMD EPYC).", "pydefect, finite-size charge corrections, 12 runs: 1 to 4 s each on 4 vCPUs, summing to 33 s.", "Our DFT code, r²SCAN single point, 5 runs (56 atoms, 1 k-point): from 18 s to 66 s (spin-polarised) on 4 vCPUs (Intel Xeon), summing to 3.1 min.", "Our DFT code, r²SCAN single point with band energies (14 atoms, 81 k-points, bands at 14 k-points): 14 s on 4 vCPUs (Intel Xeon).", "Its runs, timed or not, include those on the perfect crystal, and any on an element, but not those behind its hull of competing phases."]}}